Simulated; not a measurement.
{"subject": "A step of wet etching: the Si–O bond of Si(OSiH₃)₂(CH₃)–OSiH₃, attacked in water by HF₂⁻, with 3 further water molecules", "context": "The cluster is a free molecule that stands for one site of a low-k organosilicate, with no lattice to hold it. The etchant is met in buffered and dilute HF. Clusters and etchants are crossed systematically, so this needn't be a workable etch, and one step's rate isn't a film's etch rate.", "cluster_smiles": "C[Si:1](O[SiH3])(O[SiH3])[O:2][SiH3]", "etchant_smiles": "[F-:3].F", "numbered_atoms": "1 is the centre, 2 leaves it, and 3 or an atom like it attacks. Protons on N, O, S and halogens are free to move, so the names are of the starting forms.", "total_charge": -1, "method": {"search": "A learned potential (OrbMol-v2), with a correction for the solvent that we fitted to DFT, searched at random for the complexes, intermediates and saddles, with protons passing directly or by way of the other molecules. It kept only paths on which the named etchant breaks the named bond, though a water may bind the centre too, and which leave the cluster's other bonds whole. So an attack by another of the molecules, on another bond or on a capping group may be faster. Most of that search ran on a quicker network that we taught to copy the potential, which then refined the lowest. All structures are closed shells, so no path by way of radicals, or of the solid's own electrons and holes, was searched.", "structures_and_vibrations": "B3LYP-D4 in PySCF, in a C-PCM continuum of water with SMD's radii (but at least 2 Å for metals), then converged the lowest candidates, followed each saddle downhill to both its ends by relaxations in short steps, and gave the vibrations, by differences of its forces. Its basis is def2-SVP on H to F, and def2-TZVP on heavier atoms without the main groups' f functions, with diffuse functions on N, chalcogens and halogens. Every structure, vibration and energy here is from DFT or beyond. ", "energies": "Final energies are single points by PySCF, in the def2-TZVPD basis with density fitting, in SMD's continuum of water at 25 °C, with SMD18's radii for Br and I and at least 2 Å for each metal. Elements past Kr have def2's scalar-relativistic core potentials, and there is no other relativity, no spin–orbit coupling and no counterpoise correction. The second continuum is C-PCM, with 1.2 times the van der Waals radii (1.32 Å for H, and at least 2.4 Å for metals) and no surface tensions. The values in a vacuum are on the same structures. There most ions with two or more negative charges don't bind their last electrons, which only the basis holds in. CCSD(T) is a composite estimate of its basis limit in a vacuum, with ωB97M-V's solvation energy added: Hartree–Fock in quadruple zeta, MP2's correlation extrapolated from triple and quadruple zeta (both by PySCF), and Psi4's DLPNO-CCSD(T) less its local MP2 in triple zeta, with its normal cut-offs, but for a tight one on pairs and looser ones on triples. The bases are jun-cc-pV(n+d)Z for H, B to F and Al to Cl, cc-pwCVnZ for the d block, and aug-cc-pwCVnZ less its highest diffuse shell for the heavier p block, with core potentials from Cu on. The d block's outer cores and the heavier p block's d shells are correlated, and other cores are frozen. On 14 small reactions of ours, the local approximation was 0.014 eV (0.6% of their mean size) from canonical CCSD(T) on average, and at most 0.04 eV (3%), and bound every complex a little too weakly.", "charges_and_bond_orders": "Charges, Wiberg's bond orders (both in intrinsic atomic orbitals) and frontier levels are ωB97M-V's in SMD. Atoms are numbered by their lines in that point's own structure, and angles are in degrees.", "free_energies": "A free energy adds to each method's energy the zero-point and thermal terms of a rigid rotor and harmonic oscillator, with Grimme's free-rotor entropy for soft modes, at 1 mol/L. Each state is the lowest arrangement that was found for it, with no symmetry number or entropy of conformers, so values are for one bond. Changes of conformer and of hydrogen bonds, the moves of protons away from an intermediate's centre or within the reactants' and products' complexes, and a metal's uptake of water are all taken to be fast.", "barriers_and_rates": "The barrier is the largest rise in free energy along the path, from the separate reactants, their complex, or any intermediate that is reached before that rise's top. B3LYP-D4, with estimated thermal terms, judges which minima off the path are so reached. But where such a minimum seemed deep enough to raise the barrier, and its way in lay within about 30 kJ/mol of that top, ωB97M-V at 25 °C settles it for all methods. Every method's barrier is along the path that is lowest by ωB97M-V, which needn't be its own lowest. Rates are Eyring's, with no tunnelling or recrossing. The continuum is that of pure water at 25 °C at every temperature, which is a rough stand-in for a hot or concentrated bath, and its own entropy is counted in the energy. Bringing molecules together costs a gas's entropy here, so a barrier from the separate reactants probably grows too fast with temperature, by roughly 15 kJ/mol in 100 K, and these rates give no reliable activation energy."}, "known_errors": "These calculations missed their check against measurements, in every method. On 31 measured rates of molecules in water, ωB97M-V's barriers are 13 kJ/mol (17%) off on average, which is over a hundredfold in rate. It orders 49 of 53 clearly different pairs of molecules' rates rightly, but its differences are about as far off as the measured ones are large. Against 19 etch rates of Si, Ge and their compounds, each taken as one site's barrier, it's 27 kJ/mol (30%) off, and orders only 16 of 21 clear pairs rightly, so it doesn't predict selectivities. Its 22 activation energies are 30 kJ/mol (51%) too low on average. No molecule tested an oxidation, fluoride's attack on Si, or any bond of Si or Ge but Si–O, and nothing tested HfO₂, ZrO₂, a low-k film or any III–V compound but AlN. For Si–O bonds, ωB97M-V's barriers are 13 kJ/mol (19%) too high on average for four methylsiloxanes with H₃O⁺ and OH⁻, but 30 (30%) too low against six etch rates of silica. In our own tests, three new searches in place of the one, with an earlier and less thorough way of following them up, moved 102 barriers by 4 kJ/mol (6%) on average, 13 of them by over 10, and by at most 26. Converging and vibrating the structures again in a triple-zeta basis on every atom moved 21 smaller cases' barriers by 1.2 kJ/mol (1.4%) on average, and by at most 4. The forces leave out the grid's response. Adding it, on a finer grid, moved 34 structures' free energies by 0.3 kJ/mol on average (0.4% of a typical barrier), and by at most 3.", "separate_reactants": {"about": "The zero of every level is the cluster alone at 1 mol/L, and the etchant together with its waters at 1 mol/L, each in the continuum. The etchant's waters are arranged as in a further search, for forms with fewer hydrogen bonds, whose softer vibrations lower the free energy. ", "cluster": {"centre": "Si2", "centre's_charge": 1.84, "centre's_neighbours": [{"atoms": "Si2–O7", "group": "O(Si), which leaves", "length_ang": 1.637, "bond_order": 0.72, "charge": -1.01, "hydrogen_bonds_accepted": 0}, {"atoms": "Si2–C1", "group": "CH₃", "length_ang": 1.834, "bond_order": 0.82, "charge": -0.93, "angle_from_the_leaving_atom": 111}, {"atoms": "Si2–O3", "group": "O(Si)", "length_ang": 1.637, "bond_order": 0.72, "charge": -1.01, "hydrogen_bonds_accepted": 0, "angle_from_the_leaving_atom": 108}, {"atoms": "Si2–O5", "group": "O(Si)", "length_ang": 1.637, "bond_order": 0.72, "charge": -1.01, "hydrogen_bonds_accepted": 0, "angle_from_the_leaving_atom": 108}], "highest_filled_eV": -10.901, "lowest_empty_eV": 0.839}, "etchant_with_its_waters": {"molecules": "HF₂⁻ + 3 H₂O", "highest_filled_eV": -11.33, "imaginary_modes_counted_as_real_per_cm": ["52i"]}}, "mechanism": "associative: the centre takes a new group, and the bond breaks afterwards", "lowest_path_found": [{"point": "the reactants' complex", "molecules": "Si₄CH₁₂O₃ + HF₂⁻ + 3 H₂O", "free_energy_at_25_C_kJ_per_mol": {"ωB97M-V": 41.0, "PBE0-D3(BJ)": 38.2, "r²SCAN-D4": 34.8, "LC-ωPBE-D3(BJ)": 43.5, "CCSD(T)": 48.1, "ωB97M-V in C-PCM": 40.0}, "energy_without_thermal_terms_by_ωB97M-V_kJ_per_mol": -32.1, "centre": "Si2", "centre's_charge": 1.83, "centre's_neighbours": [{"atoms": "Si2–O7", "group": "O(Si), which leaves", "length_ang": 1.648, "bond_order": 0.7, "charge": -1.0, "hydrogen_bonds_accepted": 1}, {"atoms": "Si2–C1", "group": "CH₃", "length_ang": 1.83, "bond_order": 0.83, "charge": -0.93, "angle_from_the_leaving_atom": 111}, {"atoms": "Si2–O3", "group": "O(Si)", "length_ang": 1.644, "bond_order": 0.72, "charge": -1.0, "hydrogen_bonds_accepted": 1, "angle_from_the_leaving_atom": 107}, {"atoms": "Si2–O5", "group": "O(Si)", "length_ang": 1.63, "bond_order": 0.74, "charge": -1.0, "hydrogen_bonds_accepted": 0, "angle_from_the_leaving_atom": 106}]}, {"point": "saddle 1", "what": "Between the two ends of its descents, Si2–F9 forms.", "unstable_mode_per_cm": "115i", "that_mode_mostly_changes": ["Si2–F9"], "free_energy_at_25_C_kJ_per_mol": {"ωB97M-V": 70.9, "PBE0-D3(BJ)": 78.6, "r²SCAN-D4": 64.6, "LC-ωPBE-D3(BJ)": 81.6, "CCSD(T)": 83.3, "ωB97M-V in C-PCM": 70.1}, "energy_without_thermal_terms_by_ωB97M-V_kJ_per_mol": -14.9, "centre": "Si2", "centre's_charge": 1.79, "centre's_neighbours": [{"atoms": "Si2–O7", "group": "O(Si), which leaves", "length_ang": 1.658, "bond_order": 0.7, "charge": -1.0, "hydrogen_bonds_accepted": 0}, {"atoms": "Si2–C1", "group": "CH₃", "length_ang": 1.856, "bond_order": 0.8, "charge": -0.91, "angle_from_the_leaving_atom": 119}, {"atoms": "Si2–O3", "group": "O(Si)", "length_ang": 1.711, "bond_order": 0.6, "charge": -1.03, "hydrogen_bonds_accepted": 0, "angle_from_the_leaving_atom": 96}, {"atoms": "Si2–O5", "group": "O(Si)", "length_ang": 1.657, "bond_order": 0.7, "charge": -1.01, "hydrogen_bonds_accepted": 0, "angle_from_the_leaving_atom": 117}, {"atoms": "Si2–F9", "group": "F", "length_ang": 2.155, "bond_order": 0.22, "charge": -0.64, "hydrogen_bonds_accepted": 2, "angle_from_the_leaving_atom": 81}]}, {"point": "intermediate 1", "what": "an adduct", "molecules": "Si₄CH₁₂O₃F⁻ + HF + 3 H₂O", "free_energy_at_25_C_kJ_per_mol": {"ωB97M-V": 61.0, "PBE0-D3(BJ)": 68.7, "r²SCAN-D4": 57.2, "LC-ωPBE-D3(BJ)": 70.9, "CCSD(T)": 69.0, "ωB97M-V in C-PCM": 61.6}, "energy_without_thermal_terms_by_ωB97M-V_kJ_per_mol": -26.2, "centre": "Si2", "centre's_charge": 1.79, "centre's_neighbours": [{"atoms": "Si2–O7", "group": "O(Si), which leaves", "length_ang": 1.847, "bond_order": 0.45, "charge": -0.96, "hydrogen_bonds_accepted": 1}, {"atoms": "Si2–C1", "group": "CH₃", "length_ang": 1.866, "bond_order": 0.79, "charge": -0.91, "angle_from_the_leaving_atom": 94}, {"atoms": "Si2–O3", "group": "O(Si)", "length_ang": 1.683, "bond_order": 0.66, "charge": -0.99, "hydrogen_bonds_accepted": 1, "angle_from_the_leaving_atom": 90}, {"atoms": "Si2–O5", "group": "O(Si)", "length_ang": 1.669, "bond_order": 0.68, "charge": -1.0, "hydrogen_bonds_accepted": 0, "angle_from_the_leaving_atom": 88}, {"atoms": "Si2–F9", "group": "F", "length_ang": 1.778, "bond_order": 0.43, "charge": -0.62, "hydrogen_bonds_accepted": 1, "angle_from_the_leaving_atom": 176}]}, {"point": "saddle 2", "what": "Between the two ends of its descents, Si2–O7 breaks and H26 moves from F10 to O7.", "unstable_mode_per_cm": "59i", "that_mode_mostly_changes": ["Si2–O7"], "free_energy_at_25_C_kJ_per_mol": {"ωB97M-V": 71.3, "PBE0-D3(BJ)": 77.7, "r²SCAN-D4": 67.7, "LC-ωPBE-D3(BJ)": 78.9, "CCSD(T)": 82.8, "ωB97M-V in C-PCM": 68.9}, "energy_without_thermal_terms_by_ωB97M-V_kJ_per_mol": -10.0, "centre": "Si2", "centre's_charge": 1.82, "centre's_neighbours": [{"atoms": "Si2–O7", "group": "OH(Si), which leaves", "length_ang": 2.114, "bond_order": 0.27, "charge": -0.9, "hydrogen_bonds_accepted": 0}, {"atoms": "Si2–C1", "group": "CH₃", "length_ang": 1.853, "bond_order": 0.81, "charge": -0.91, "angle_from_the_leaving_atom": 86}, {"atoms": "Si2–O3", "group": "O(Si)", "length_ang": 1.653, "bond_order": 0.69, "charge": -1.0, "hydrogen_bonds_accepted": 0, "angle_from_the_leaving_atom": 82}, {"atoms": "Si2–O5", "group": "O(Si)", "length_ang": 1.662, "bond_order": 0.69, "charge": -0.99, "hydrogen_bonds_accepted": 1, "angle_from_the_leaving_atom": 85}, {"atoms": "Si2–F9", "group": "F", "length_ang": 1.689, "bond_order": 0.53, "charge": -0.63, "hydrogen_bonds_accepted": 0, "angle_from_the_leaving_atom": 176}], "other_changing_bonds": [{"atoms": "O7–H26", "length_ang": 1.093, "bond_order": 0.54}, {"atoms": "F10–H26", "length_ang": 1.286, "bond_order": 0.28}]}, {"point": "the products' complex", "molecules": "Si₃CH₉O₂F + SiH₄O + F⁻ + 3 H₂O", "free_energy_at_25_C_kJ_per_mol": {"ωB97M-V": 42.0, "PBE0-D3(BJ)": 45.2, "r²SCAN-D4": 37.0, "LC-ωPBE-D3(BJ)": 48.5, "CCSD(T)": 49.3, "ωB97M-V in C-PCM": 49.3}, "energy_without_thermal_terms_by_ωB97M-V_kJ_per_mol": -35.7, "centre": "Si2", "centre's_charge": 1.89, "centre's_neighbours": [{"atoms": "Si2–O7", "group": "OH(Si), which leaves", "length_ang": 3.67, "bond_order": 0, "charge": -0.92, "hydrogen_bonds_accepted": 1}, {"atoms": "Si2–C1", "group": "CH₃", "length_ang": 1.828, "bond_order": 0.83, "charge": -0.93}, {"atoms": "Si2–O3", "group": "O(Si)", "length_ang": 1.635, "bond_order": 0.73, "charge": -1.0, "hydrogen_bonds_accepted": 1}, {"atoms": "Si2–O5", "group": "O(Si)", "length_ang": 1.612, "bond_order": 0.76, "charge": -1.01, "hydrogen_bonds_accepted": 0}, {"atoms": "Si2–F9", "group": "F", "length_ang": 1.626, "bond_order": 0.62, "charge": -0.59, "hydrogen_bonds_accepted": 0}]}], "barrier": {"at_25_C_kJ_per_mol": {"ωB97M-V": 71.3, "PBE0-D3(BJ)": 78.6, "r²SCAN-D4": 67.7, "LC-ωPBE-D3(BJ)": 81.6, "CCSD(T)": 83.3, "ωB97M-V in C-PCM": 70.1}, "range_over_the_methods_kJ_per_mol": 15.6, "that_range_as_percent_of_ωB97M-V's_barrier": 22, "by_ωB97M-V_it_runs": "from the separate reactants to saddle 2", "its_parts_by_ωB97M-V_kJ_per_mol": {"energy_in_a_vacuum": -50.7, "the_continuum": 40.7, "zero_point_energy": 12.8, "thermal_enthalpy": -6.9, "minus_T_times_entropy": 75.4}, "the_same_rise_by_the_structures'_B3LYP-D4_kJ_per_mol": 83.2}, "rates": [{"celsius": 25, "barrier_by_ωB97M-V_kJ_per_mol": 71.3, "log10_of_the_rate_per_second_with_1_mol_per_L_of_etchant": {"ωB97M-V": 0.3, "PBE0-D3(BJ)": -1.0, "r²SCAN-D4": 0.9, "LC-ωPBE-D3(BJ)": -1.5, "CCSD(T)": -1.8, "ωB97M-V in C-PCM": 0.5}, "log10_of_the_dilute_rate_constant_from_the_separate_reactants_by_ωB97M-V_L_per_mol_s": 0.3}, {"celsius": 80, "barrier_by_ωB97M-V_kJ_per_mol": 84.2, "log10_of_the_rate_per_second_with_1_mol_per_L_of_etchant": {"ωB97M-V": 0.4, "PBE0-D3(BJ)": -0.7, "r²SCAN-D4": 0.9, "LC-ωPBE-D3(BJ)": -1.2, "CCSD(T)": -1.4, "ωB97M-V in C-PCM": 0.5}}], "net_reaction": {"about": "That bond's reaction with the neutral reagent, between separate molecules in the continuum with no explicit water, each at 1 mol/L but for water, which is pure. Against eight measured equilibria, ωB97M-V's net reactions are 28 kJ/mol (109%) too favourable for the four in which HF replaces a borate's OH, and 6 (47%) off on average for the rest. Against the NBS tables (Wagman et al., J. Phys. Chem. Ref. Data 11, Suppl. 2, 1982), ωB97M-V in SMD hydrates a lone HF 14 kJ/mol (43%) too weakly, and a water 4 kJ/mol (16%) too strongly, which by itself makes the side with HF too high.", "smiles": "C[Si](O[SiH3])(O[SiH3])O[SiH3] + F >> C[Si](F)(O[SiH3])O[SiH3] + O[SiH3]", "free_energy_at_25_C_kJ_per_mol": {"ωB97M-V": -31.0, "PBE0-D3(BJ)": -27.9, "r²SCAN-D4": -33.5, "LC-ωPBE-D3(BJ)": -26.1, "CCSD(T)": -29.7, "ωB97M-V in C-PCM": -27.6}, "energy_without_thermal_terms_by_ωB97M-V_kJ_per_mol": -24.2}, "starts_in_the_search": 9307, "series": ["Si(OSiH₃)₂R–OSiH₃, in which what changes is the group R on the centre", "Si–OSiH₃, with OSiH₃ or CH₃ on the centre, in which what changes is the number of CH₃ groups on the centre", "Si(OSiH₃)₂(CH₃)–OSiH₃ with each etchant"], "structures_ang": {"the separate cluster": ["C -0.436 2.514 -1.015", "Si -0.142 0.832 -0.345", "O -1.552 0.116 0.077", "Si -2.288 -0.923 1.121", "O 0.814 0.897 0.982", "Si 1.932 0.108 1.898", "O 0.594 -0.116 -1.459", "Si 0.783 -1.652 -2.021", "H 0.515 2.979 -1.320", "H -0.908 3.155 -0.255", "H -1.099 2.469 -1.893", "H -1.984 -0.538 2.520", "H -1.806 -2.304 0.877", "H -3.748 -0.852 0.884", "H 2.375 1.025 2.972", "H 1.325 -1.108 2.493", "H 3.090 -0.284 1.059", "H -0.543 -2.267 -2.273", "H 1.557 -1.586 -3.281", "H 1.519 -2.465 -1.022"], "the reactants' complex": ["C -0.065 1.778 1.237", "Si 0.878 0.382 0.521", "O 0.026 -1.015 0.673", "Si 0.194 -2.602 0.211", "O 2.341 0.188 1.213", "Si 3.371 -0.627 2.204", "O 1.155 0.615 -1.087", "Si 2.460 0.555 -2.111", "F -3.731 1.776 0.752", "F -2.904 2.572 -1.222", "O -2.848 -0.707 1.218", "O -1.420 0.706 -2.433", "O -2.867 -1.504 -1.503", "H 0.522 2.708 1.168", "H -0.295 1.586 2.297", "H -1.012 1.923 0.696", "H 0.292 -2.691 -1.264", "H 1.432 -3.149 0.818", "H -0.986 -3.339 0.705", "H 4.265 -1.477 1.384", "H 4.173 0.362 2.959", "H 2.602 -1.477 3.145", "H 1.945 0.765 -3.481", "H 3.118 -0.769 -2.007", "H 3.426 1.621 -1.756", "H -3.318 2.179 -0.233", "H -3.138 0.228 1.088", "H -1.875 -0.679 1.218", "H -1.929 1.427 -1.991", "H -0.540 0.721 -2.013", "H -2.331 -0.759 -1.859", "H -2.940 -1.297 -0.546"], "saddle 1": ["C -1.609 -1.733 -0.600", "Si -0.985 -0.008 -0.319", "O -2.384 0.663 0.401", "Si -3.348 1.934 0.053", "O 0.049 0.277 0.944", "Si -0.137 0.909 2.448", "O -0.918 1.045 -1.598", "Si -0.186 1.091 -3.070", "F 0.851 -0.696 -1.215", "F 0.273 -3.272 2.051", "O 2.793 0.929 -0.478", "O 1.864 -2.439 0.433", "O 3.601 -0.653 1.589", "H -2.437 -1.687 -1.327", "H -0.856 -2.438 -0.970", "H -2.031 -2.120 0.341", "H -2.599 3.218 0.028", "H -4.387 2.023 1.111", "H -4.032 1.770 -1.257", "H -1.099 0.120 3.258", "H -0.594 2.320 2.396", "H 1.193 0.861 3.105", "H 1.233 1.508 -2.994", "H -0.299 -0.198 -3.794", "H -0.917 2.121 -3.853", "H 2.520 -1.876 0.915", "H 3.422 0.984 -1.212", "H 2.058 0.347 -0.805", "H 3.211 -0.284 2.397", "H 1.441 -1.813 -0.219", "H 3.380 0.003 0.878", "H 0.929 -2.905 1.362"], "intermediate 1": ["C 1.356 0.307 1.324", "Si -0.108 0.552 0.193", "O -0.885 -0.774 -0.496", "Si -1.245 -1.168 -2.058", "O -0.725 2.065 -0.144", "Si -1.902 3.036 0.464", "O 0.926 0.720 -1.328", "Si 1.067 2.075 -2.266", "F -1.214 0.422 1.580", "F 2.519 -1.062 -1.569", "O -0.964 -1.458 3.505", "O -0.615 -3.006 1.181", "O 1.983 -3.258 0.131", "H 1.286 1.013 2.167", "H 2.327 0.445 0.830", "H 1.325 -0.706 1.755", "H -0.091 -1.776 -2.759", "H -1.712 0.020 -2.812", "H -2.340 -2.166 -1.998", "H -1.623 3.422 1.869", "H -3.235 2.388 0.391", "H -1.921 4.261 -0.372", "H 2.082 1.746 -3.302", "H -0.195 2.428 -2.957", "H 1.557 3.245 -1.499", "H 1.843 -0.292 -1.482", "H -1.044 -0.707 2.877", "H -0.149 -1.284 3.999", "H -0.673 -2.615 2.080", "H -0.823 -2.247 0.596", "H 1.091 -3.157 0.533", "H 2.101 -2.472 -0.434"], "saddle 2": ["C -1.648 0.877 0.064", "Si 0.186 0.892 -0.202", "O 1.150 1.958 0.615", "Si 2.087 3.272 0.297", "O 0.955 -0.436 -0.839", "Si 2.144 -1.460 -0.316", "O 0.317 -0.149 1.633", "Si 0.967 0.528 3.001", "F 0.206 1.749 -1.657", "F -1.047 -2.085 1.851", "O -0.945 -1.814 -2.448", "O -2.137 -3.039 -0.299", "O -2.669 0.102 -3.406", "H -2.179 1.371 -0.761", "H -2.018 -0.154 0.156", "H -1.890 1.397 1.004", "H 3.114 2.949 -0.723", "H 2.753 3.649 1.565", "H 1.262 4.408 -0.182", "H 2.831 -1.959 -1.531", "H 3.120 -0.744 0.536", "H 1.580 -2.614 0.418", "H 0.736 -0.444 4.102", "H 0.300 1.802 3.360", "H 2.425 0.743 2.868", "H -0.307 -1.040 1.734", "H -0.223 -1.309 -2.026", "H -1.392 -2.264 -1.687", "H -3.075 -2.803 -0.251", "H -1.733 -2.662 0.534", "H -2.816 -0.126 -4.335", "H -2.053 -0.596 -3.072"], "the products' complex": ["C -0.466 -2.251 0.123", "Si 1.144 -1.417 0.358", "O 1.616 -0.611 -0.984", "Si 2.939 0.054 -1.737", "O 1.181 -0.451 1.648", "Si 1.761 0.551 2.815", "O -1.033 1.522 0.055", "Si 0.113 2.592 -0.429", "F 2.291 -2.541 0.611", "F -2.616 0.444 -1.542", "O -2.252 0.247 2.226", "O -3.946 -0.888 0.255", "O -0.670 -0.593 -2.985", "H -1.252 -1.514 -0.092", "H -0.412 -2.960 -0.717", "H -0.744 -2.802 1.034", "H 4.017 -0.959 -1.816", "H 3.411 1.228 -0.968", "H 2.516 0.460 -3.093", "H 2.970 1.252 2.325", "H 0.710 1.532 3.164", "H 2.106 -0.258 4.008", "H 0.629 2.263 -1.782", "H -0.419 3.982 -0.467", "H 1.229 2.550 0.544", "H -1.709 0.754 1.585", "H -2.892 -0.216 1.642", "H -1.679 1.111 -0.619", "H -3.743 -1.827 0.133", "H -3.452 -0.421 -0.476", "H -1.422 -0.221 -2.456", "H 0.074 -0.609 -2.361"]}, "run_times": ["search by a learned potential (OrbMol-v2) plus a model of solvation (32 atoms): 1,212 s on 32 vCPUs (AMD EPYC).", "convergence of saddles, with the descents to their ends, by B3LYP-D4 in C-PCM water, in PySCF, 2 runs (32 atoms): 807 to 870 s each on 16 vCPUs (AMD EPYC).", "relaxation of the lowest candidates by B3LYP-D4 in C-PCM water, in PySCF, 3 runs (32 atoms): 503 to 623 s each on 16 vCPUs (AMD EPYC).", "vibrations by B3LYP-D4 in C-PCM water, in PySCF, 5 runs (32 atoms): 695 to 1,249 s each on 32 vCPUs (AMD EPYC).", "search by a learned potential (OrbMol-v2) plus a model of solvation, 3 runs (12 to 20 atoms): 174 to 353 s each on 16 vCPUs (AMD EPYC).", "relaxation of the lowest candidates by B3LYP-D4 in C-PCM water, in PySCF (20 atoms): 205 s on 8 vCPUs (AMD EPYC).", "vibrations by B3LYP-D4 in C-PCM water, in PySCF, 2 runs (16 to 20 atoms): 168 to 328 s each on 16 vCPUs (AMD EPYC).", "relaxation of the lowest candidates by B3LYP-D4 in C-PCM water, in PySCF, 4 runs (2 to 16 atoms): 12 to 230 s each on 4 vCPUs (AMD EPYC).", "vibrations by B3LYP-D4 in C-PCM water, in PySCF, 3 runs (2 to 12 atoms): 7 to 189 s each on 4 vCPUs (AMD EPYC).", "search by a learned potential (OrbMol-v2) plus a model of solvation, 2 runs (2 to 6 atoms): 11 to 18 s each on 4 vCPUs (AMD EPYC).", "def2-TZVPD single points in PySCF, in four functionals in SMD water, and in ωB97M-V also in C-PCM and a vacuum, 5 runs (32 atoms): 672 to 819 s each on 8 vCPUs (AMD EPYC, Intel Xeon).", "def2-TZVPD single points in PySCF, in four functionals in SMD water, and in ωB97M-V also in C-PCM and a vacuum, 5 runs (2 to 20 atoms): 11 to 327 s each on 4 vCPUs (AMD EPYC, Intel Xeon)."]}